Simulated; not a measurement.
{"formula": "CoSb(PO4)2", "space_group": "P-1", "property": "effective masses", "method": {"name": "r²SCAN+U without spin–orbit coupling or phonons, as the bare bands' conductivity masses, averaged over each edge's carriers at 300 K", "program": "The DFT code and BoltzTraP2 26.3.1"}, "notes": ["A carrier's mass is the harmonic mean over directions.", "The distance to the next band is the least at one k-point, among the states within 0.1 eV of the edge.", "The moments are held in their order, which a real crystal may have lost at 300 K. Another order, even of nearly the same energy, can halve or double a heavy mass.", "Values are capped at 50 mₑ. A heavier mass is only rough, and the interpolation's noise can make it far too light.", "These masses can depend strongly on the U, and with the same U two codes differed by a quarter in one of our tests. Real carriers in such a crystal may hop as small polarons, which are left out.", "Coordinates of k are in the reciprocal axes of the conventional cell.", "The remaining notes are on the crystal's structure and ground state.", "In our tests on oxides, the gap in r²SCAN with a U missed measured ones by 0.5 eV on average, and was about as often too wide as too narrow.", "r²SCAN+U can choose the wrong magnetic order, or give one to a crystal that really has none."], "caution": "Some of these results are doubtful; see the notes after them.", "structure": {"cell": {"a": 4.894, "b": 11.72, "c": 11.515, "alpha": 65.03, "beta": 84.29, "gamma": 84.12}, "sites": [["Co", "2i", 0.0901, 0.4814, 0.3097], ["Co", "2i", 0.1925, 0.0212, 0.7535], ["Sb", "2i", 0.2808, 0.7989, 0.5195], ["Sb", "2i", 0.4359, 0.2742, 0.0186], ["P", "2i", 0.1001, 0.8298, 0.0679], ["P", "2i", 0.1785, 0.3152, 0.5875], ["P", "2i", 0.2668, 0.1047, 0.3195], ["P", "2i", 0.3612, 0.5672, 0.8391], ["O", "2i", 0.0877, 0.9123, 0.1367], ["O", "2i", 0.1451, 0.3845, 0.6729], ["O", "2i", 0.1181, 0.7068, 0.4376], ["O", "2i", 0.1394, 0.9808, 0.3423], ["O", "2i", 0.1923, 0.1951, 0.9508], ["O", "2i", 0.1979, 0.6196, 0.7191], ["O", "2i", 0.2823, 0.8816, 0.9333], ["O", "2i", 0.1339, 0.1607, 0.4109], ["O", "2i", 0.2074, 0.2013, 0.1777], ["O", "2i", 0.2883, 0.7038, 0.1287], ["O", "2i", 0.2357, 0.4372, 0.93], ["O", "2i", 0.3433, 0.1868, 0.6504], ["O", "2i", 0.3265, 0.3863, 0.4559], ["O", "2i", 0.3054, 0.6569, 0.9093], ["O", "2i", 0.3342, 0.4502, 0.1816], ["O", "2i", 0.4243, 0.9205, 0.6691]], "relaxed_in": "r²SCAN+U (U = 2.3 eV on Co)", "starting_structure": "a calculated one from the Materials Project"}, "values": {"electron_mass_mₑ": 1.8, "electron_masses_by_direction_mₑ": {"at 23° from the normal to the bc plane": 1.2, "at 12° from [110]": 1.5, "at 12° from c": 6.4}, "electron_density_of_states_mass_mₑ": 1.8, "effective_density_of_conduction_states_at_300_K_per_cm3": 6.2e+19, "conduction_bottom_at": "zone-boundary point k = (0, 0, 0.5)", "distance_to_the_next_conduction_band_of_its_spin_eV": 0.35, "hole_mass_mₑ": 25, "hole_masses_by_direction_mₑ": {"along a": 8.3, "at 20° from c": "over 50", "at 19° from the normal to the ac plane": "over 50"}, "hole_density_of_states_mass_mₑ": 11, "effective_density_of_valence_states_at_300_K_per_cm3": 8.9e+20, "valence_top_at": "zone-boundary point k = (0.5, 0, 0.5)", "distance_to_the_next_valence_band_of_its_spin_eV": 0.13}, "ground_state": {"method": "r²SCAN+U", "program": "dft", "energy_above_hull_meV_per_atom": 55, "magnetic_order": "antiferromagnetic"}, "notes_on_the_results": {"notes": ["Holes, whose edge lies at the zone-boundary point k = (0.5, 0, 0.5): 8.35 mₑ along a, 780 at 20° from c and 1900 at 19° from the normal to the ac plane, with a harmonic mean of 24.7. Their density-of-states mass, with all bands and valleys, is 10.8 mₑ. At the edge's own wavevector, the next band of its spin lies 0.21 eV lower. Among the states within 0.1 eV of the edge, that vertical distance falls to about 0.13 eV.", "The remaining notes are on the crystal's structure and ground state.", "The crystal's relaxation moved far from the starting structure."], "on_the_method": {"known_error": "We have no test on magnets or on bands as narrow as its holes', whose masses depend strongly on the functional and the U, and whose real carriers often hop as small polarons."}}, "run_times": {"this_property": ["r²SCAN+U single point with band energies, 7 runs (48 atoms, 72 k-points, spin-polarised): from 3.6 min (bands at 58 k-points) to 11 min (bands at 160 k-points) on 16 vCPUs (Intel Xeon), summing to 54 min.", "BoltzTraP2, band interpolation and Boltzmann transport (48 atoms, 14 bands, 392 irreducible k-points): 8 s on 4 vCPUs (AMD EPYC).", "Together these used 14 vCPU-hours."]}}